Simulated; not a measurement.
{"formula": "Na2TlBO3", "space_group": "Pmmn", "property": "relaxed structure and formation energy", "method": {"name": "r²SCAN", "program": "our DFT code", "known_error": "On oxides and halides in our tests, it missed measured formation enthalpies by 0.07 eV per atom and volumes by 1% on average. Its competing phases and elements may have used any of our builds. Put on one zero, their energies agreed within 0.13 meV per atom in nine of ten, but about one magnetic run in fifty ended in another state."}, "notes": ["A learned potential took the relaxation's first steps, and DFT finished it. No distortion of lower symmetry was looked for, except any that an order of spins or orbitals brings, so the crystal may be unstable against one.", "The values with spin–orbit coupling rest on a further run, with no atom moved. All the others leave it out. In our tests on six compounds, our DFT code and VASP differed by 0.01 eV per atom on average in the coupling's effect on the formation energy.", "The hull is built from a list of measured and predicted phases of these elements, in the same method. Most of those were relaxed by a learned potential and then loosely by DFT, which in a few left the potential's cell as it was.", "Without spin–orbit coupling, which lowers free atoms of Tl, Pb, Bi and Po, the cohesive energy is too high.", "A label such as O1 counts that element's sites, in the structure's order.", "The formation energy is relative to bcc Na, hcp Tl, α-rhombohedral B and O₂ molecules.", "Our list of phases has no other structure of this formula, so none was compared.", "The gap in r²SCAN is typically 20 to 30% too narrow, by our tests.", "With spin–orbit coupling a gap in r²SCAN is usually too narrow, so it needn't be nearer the real one than the gap without."], "structure": {"origin_choice": 2, "cell": {"a": 5.596, "b": 6.061, "c": 5.589}, "sites": [["Na", "4e", 0.25, 0.5196, 0.1088], ["Tl", "2a", 0.25, 0.25, 0.5716], ["B", "2b", 0.25, 0.75, 0.6849], ["O", "2b", 0.25, 0.75, 0.4386], ["O", "4f", 0.5371, 0.25, 0.1856]], "relaxed_in": "r²SCAN", "before_relaxation": {"source": "a calculated one, made by putting other elements into a structure from the Materials Project or the Crystallography Open Database and relaxing it with the learned potential PET-OMat", "space_group": "Pmmn", "origin_choice": 2, "cell": {"a": 5.654, "b": 6.205, "c": 5.677}, "sites": [["Na", "4e", 0.25, 0.5207, 0.1128], ["Tl", "2a", 0.25, 0.25, 0.5694], ["B", "2b", 0.25, 0.75, 0.6864], ["O", "2b", 0.25, 0.75, 0.4416], ["O", "4f", 0.5377, 0.25, 0.1841]]}}, "values": {"formation_energy_eV_per_atom": -1.905, "energy_above_hull_meV_per_atom": 15, "cohesive_energy_eV_per_atom": 4.61, "band_gap_eV": 3.04, "gap_is_direct": true, "least_direct_gap_eV": 3.04, "density_g_per_cm3": 5.42, "volume_Å3_per_atom": 13.54, "magnetic_order": "none", "formation_energy_with_spin_orbit_eV_per_atom": -1.884, "band_gap_with_spin_orbit_eV": 2.83, "least_direct_gap_with_spin_orbit_eV": 2.83, "dimensions_of_bonding": 3, "is_polar": false, "nearest_neighbours_Å": {"B–O": 1.38, "Na–O": 2.31, "Tl–O": 2.69}, "neighbours": {"Na": "5 O (1 at 2.31, 2 at 2.33 and 2 at 2.46 Å), 4 Na (1 at 2.79, 2 at 3.06 and 1 at 3.27 Å) and 2 Tl at 3.06 and 3.42 Å", "Tl": "6 O (2 at 2.69, 2 at 2.80 and 2 at 3.12 Å), 4 Na (2 at 3.06 and 2 at 3.42 Å) and 4 B (2 at 3.10 and 2 at 3.14 Å) [4 more O at 3.53 Å]", "B": "3 O (1 at 1.38 and 2 at 1.39 Å) and 4 Tl (2 at 3.10 and 2 at 3.14 Å)", "O1": "1 B at 1.38 Å, 2 Na at 2.31 Å and 4 Tl (2 at 2.80 and 2 at 3.12 Å)", "O2": "1 B at 1.39 Å, 4 Na (2 at 2.33 and 2 at 2.46 Å) and 1 Tl at 2.69 Å"}, "shortest_distances_of_other_pairs_Å": {"Na–B": 2.75}, "lowest_mixture_of_other_formulas": [{"formula": "Na4B2O5", "space_group": "C2/c", "share_of_atoms": 0.786, "formation_energy_eV_per_atom": -2.263, "structure_is_from": "the Materials Project"}, {"formula": "Tl2O", "space_group": "R-3m", "share_of_atoms": 0.214, "formation_energy_eV_per_atom": -0.664, "structure_is_from": "the Materials Project"}], "energy_above_that_mixture_meV_per_atom": 15}, "notes_on_the_results": {"notes": ["Through its 5 O, Na shares faces with 1 Na and 1 Tl, edges with 3 Na and 1 B, and corners with 4 Na (Na–O–Na 127°), 5 Tl and 3 B. Through its 6 O, Tl shares faces with 2 Na, edges with 4 Tl and 2 B, and corners with 10 Na, 4 Tl (Tl–O–Tl 152 to 178°) and 2 B. Through its 3 O, B shares edges with 2 Na and 2 Tl, and corners with 6 Na and 2 Tl.", "No moments survive from a start with parallel spins.", "The band gap is direct, at the zone-boundary point k = (0.5, 0.5, 0). Here k is in the reciprocal axes of the conventional cell."]}, "run_times": {"relaxation_and_ground_state": ["The learned potential PET-MAD, first guess at the structure, which DFT may not use (14 atoms): 10 s on 4 vCPUs (AMD EPYC).", "Our DFT code, r²SCAN single point, 3 runs (14 atoms): from 6 s (36 k-points) to 27 s (200 k-points) on 4 vCPUs (Intel Xeon), summing to 47 s.", "Our DFT code, r²SCAN relaxation (14 atoms, 54 k-points, 6 steps): 15 s on 4 vCPUs (Intel Xeon).", "Our DFT code, r²SCAN single point with band energies (14 atoms, 54 k-points, bands at 95 k-points): 11 s on 16 vCPUs (Intel Xeon).", "Our DFT code, r²SCAN single point with band energies (14 atoms, 54 k-points, bands at 22 k-points): 11 s on 4 vCPUs (Intel Xeon).", "Our DFT code, r²SCAN+SOC single point with band energies, 2 runs (14 atoms, 36 k-points): 5 s (with a search for the band edges over many further k-points) and 7 s (bands at 11 k-points) on 16 vCPUs (AMD EPYC).", "Together these used 12 vCPU-minutes."]}}